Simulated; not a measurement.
{"formula": "Ba2V2O7", "space_group": "C2/m", "property": "lattice thermal conductivity", "of": {"temperature_K": 300}, "method": {"name": "harmonic phonons by finite displacements in r²SCAN", "program": "Our DFT code for the forces and phonopy 4.13 for the interpolation, with our own scripts for the force constants and sums", "known_error": "In our tests of r²SCAN, 11 of 136 crystals with a measured structure had an imaginary mode, and in 7 crystals whose lowest mode was at 20i to 73i cm⁻¹, VASP's lay within 9 cm⁻¹ of it."}, "notes": ["Wavevectors q are in the reciprocal axes of the conventional cell.", "The remaining notes are on the crystal's structure and ground state.", "In our tests on thirteen oxides of pentavalent V, the gap in r²SCAN was from 13% narrower than the measured one to 30% wider, and more often wider."], "caution": "Some of these results are doubtful; see the notes after them.", "values": {"conductivity_W_per_m_K": null}, "structure": {"cell": {"a": 8.005, "b": 10.128, "c": 5.053, "beta": 99.84}, "sites": [["Ba", "4g", 0, 0.2951, 0], ["V", "4i", 0.2138, 0, 0.43], ["O", "2c", 0, 0, 0.5], ["O", "4i", 0.3537, 0, 0.7186], ["O", "8j", 0.2426, 0.1368, 0.2519]], "relaxed_in": "r²SCAN", "starting_structure": "a calculated one from the Alexandria database"}, "ground_state": {"method": "r²SCAN", "program": "our DFT code", "energy_above_hull_meV_per_atom": 64, "magnetic_order": "none"}, "notes_on_the_results": {"notes": ["No conductivity was calculated, since the Boltzmann equation needs every phonon to be real.", "There are imaginary modes at 3 of the 6 wavevectors that were calculated. The lowest calculated mode is 27i cm⁻¹ at q = (0, 0, 1/2). It has 59% of its kinetic energy on Ba and 35% on O. O moves furthest. So the crystal would distort at 0 K, unless zero-point motion prevents it. Heat can make such a structure stable, which harmonic phonons can't show.", "The remaining notes are on the crystal's structure and ground state.", "The crystal lies 64 meV per atom above another structure of this formula, one from the Materials Project in space group P-1."]}, "run_times": {"this_property": ["Our DFT code, r²SCAN single point, 90 runs: from 10 s (11 atoms, 64 k-points) to 33 s (22 atoms, 32 k-points) on 4 vCPUs (AMD EPYC), summing to 36 min.", "Our DFT code, r²SCAN DFPT permittivity and Born charges with their ground state (11 atoms, 48 k-points, further k-points of its own for the field's response): 11 s on 16 vCPUs (AMD EPYC).", "phonopy, phonon spectrum and thermal properties from given force constants (11 atoms): 7 s on 4 vCPUs (Intel Xeon).", "phonopy, phonon density of states from given force constants (11 atoms): 3 s on 4 vCPUs (Intel Xeon).", "Together these used 2.5 vCPU-hours."]}}